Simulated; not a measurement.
{"formula": "Pb2ZrTiO6", "space_group": "I4mm", "property": "point defect", "of": {"defect": "Ti vacancy"}, "method": {"name": "r²SCAN supercell at one k-point, searched from several starting structures in PBEsol, corrected for its size, and set against HSE06's band edges, with the energies of the states that are stable or nearly so from a larger supercell of 130 atoms", "program": "VASP 6.6.1, with our DFT code for the band edges and the permittivity, and pydefect 0.10.1 for the correction", "known_error": "This sort of defect wasn't checked systematically, but donors' levels deeper than 0.1 eV were 0.4 eV from measured ones on average, and anion vacancies' 0.6 eV; formation energies were 0.5 eV off for Schottky and Frenkel pairs, nearly all in halides, and a like calculation of neutral oxygen vacancies was 0.8 eV off; those tests had no larger supercell."}, "notes": ["Charges from +4 to −4 were calculated, in a supercell of 60 atoms whose images lie 9.9 Å apart. There, at one mean-value k-point, away from Γ, VASP relaxed 41 defect structures with PBEsol, and then, with r²SCAN, the best at each charge that the defect held. A relaxation stops, often at its first step in the second functional, once it is predicted to gain under 4 meV more in the first or 8 meV in the second, and that gain is counted. One that runs out of steps may have up to 50 meV left. The size correction (after Kumagai and Oba) uses a static permittivity taken as 25 to over 200 by axis. In our DFT code's perturbation theory with r²SCAN a polar vibration is too near zero in frequency to fix the permittivity, and that vibration is taken as real and very soft.", "Only the nearest neighbours are listed, so longer bonds may be left out. In such a compound of Pb and Ti, HSE06's gap may be too wide as well as too narrow, and the levels' depths err with it. The edges' error also passes into the formation energies of charged states, and of those with a shallow or localised carrier.", "The remaining notes are on the crystal's structure and ground state.", "The gap in r²SCAN is typically 20 to 30% too narrow, by our tests."], "caution": "Some of these results are doubtful; see the notes after them.", "structure": {"cell": {"a": 5.679, "c": 8.428}, "sites": [["Pb", "4b", 0, 0.5, 0], ["Zr", "2a", 0, 0, 0.2235], ["Ti", "2a", 0, 0, 0.7208], ["O", "2a", 0, 0, 0.4527], ["O", "2a", 0, 0, 0.9351], ["O", "8c", 0.2427, 0.2427, 0.6829]], "relaxed_in": "r²SCAN", "starting_structure": "an ordered model of a disordered alloy, made by putting other elements into a structure from the Materials Project or the Crystallography Open Database and relaxing it with the learned potential PET-OMat"}, "values": {"host_band_gap_eV": 3.4, "stable_charges": null, "transition_levels": [{"charges": "-2/-4", "above_valence_band_eV": null, "below_conduction_band_eV": null}], "formation_energy_with_fermi_level_at_valence_band_top_eV": {"0": 5.76, "-2": null, "-4": 7.98}, "formation_energy_with_fermi_level_in_mid_gap_eV": 1.18, "growth_for_these_energies": {"favours_the_defect": "most", "chemical_potentials_from_elements_at_0_K_eV": {"Ti": -8.03}, "in_equilibrium_with": ["the phases into which the crystal would decompose, in its place", "O₂ gas at 1000 K and 1 bar", "solid PbO from the Materials Project", "solid PbTiO₃ from the Materials Project"]}, "opposite_growth": {"chemical_potentials_from_elements_at_0_K_eV": {"Ti": -5.23}, "in_equilibrium_with": ["the phases into which the crystal would decompose, in its place", "elemental Pb", "solid PbO from the Materials Project", "solid PbTiO₃ from the Materials Project"], "adds_to_formation_energy_eV": 2.79}}, "ground_state": {"method": "r²SCAN", "program": "our DFT code", "energy_above_hull_meV_per_atom": 31, "magnetic_order": "none"}, "notes_on_the_results": {"notes": ["Aligned by the mean electrostatic potential, HSE06's valence-band top lies 0.41 eV below r²SCAN's, and its conduction-band bottom 0.39 eV above r²SCAN's, whose gap is 2.60 eV with the supercell's settings. These values leave out spin–orbit coupling, which narrows the ground state's gap by 0.06 eV. Unless it is said below, a deep level stays put while those edges move, so its depth changes by that edge's shift.", "With r²SCAN, VASP also relaxed the states that are stable or nearly so in a larger supercell, of 130 atoms whose images lie 12.7 Å apart, and corrected them likewise. That changed their energies by −0.07 eV at 0, +0.05 eV at −1, −0.11 eV at −3 and −0.06 eV at −4. The results include those changes, while the structures, the relaxation that follows a capture and any other state's energy are the first cell's. Counting from the valence-band top, the first cell alone gave (0/−4) unsettled at 0.55 eV.", "The level (−2/−4) isn't given: a further hole may well be held like the one before it, but this method can't show how deeply.", "At a charge of −4, one Pb atom nearby moves 1.0 Å towards the site, and then has 3 O at 2.26 to 2.54 Å, while one other Pb atom moves 0.8 Å towards the site. At a charge of 0, one O atom nearby moves 1.8 Å, into the empty site, and then has 2 O at 1.46 Å.", "These energies put the crystal 31 meV per atom above its competing phases of other formulas, so it is taken as level with them, which narrows the chemical potentials' range or fixes them.", "The following capture's numbers are only for information, and aren't settled, since the energy of one of its two charges isn't. At a charge of 0 the defect can capture an electron from the conduction-band bottom, which frees 2.40 eV. The atoms then rearrange, by 21.3 amu^½ Å in mass-weighted distance, and give 2.60 eV to phonons, which is more than that, so it gives off no light. Of that relaxation, 0.18 eV is the correction for the cell's size, mostly for the ions' polarisation beyond it. The motion and its forces are only those within the cell. An atom moves by 1.5 Å or more, so that distance is too long if a like site lies nearer. By the forces that set off that motion, the phonons' mean energy is 30 meV, and so the Huang–Rhys factor is 88. The two states' parabolas cross 0.00 eV up, which is the classical barrier to capture without light. Any error in HSE06's gap passes into these energies. This capture is at the level (0/−1), 1.00 eV above the valence-band top and 2.40 eV below the conduction-band bottom. That isn't among the levels above, since the state at a charge of −1 misses being stable by 0.45 eV where it comes nearest. In that state, with one unpaired electron and 85% of the atoms' spin on two O, one O atom nearby moves 1.7 Å, and then has 1 O at 1.34 Å.", "At a charge of +4, 0 and −1 at least one starting structure didn't settle, or rearranged the whole cell, and is left out. At a charge of −2 or above, the vacancy's holes can bond the anions around it in many ways. So further starting structures brought those anions together, or moved one towards the empty site. The most promising new structures, if any, were also relaxed in r²SCAN, and count where it finds them clearly lower. A still lower one isn't ruled out. At a charge of +2, r²SCAN's own state would be stable. It is left out, since this method can't put a further hole's energy on the same footing as the trapped first one's, so the defect may well turn positive.", "These further numbers aren't settled. States at a charge of +4 and −2 aren't counted, since this method can't put a further, loosely held hole on the same footing as the trapped first one. If they are counted, then by r²SCAN's own states, at +4, +3, +2, +1, 0, −1, −2, −3 and −4, without the trapped one, (+4/0) lies 0.51 eV above the valence-band top, (0/−4) lies 0.56 eV above the valence-band top and the metastable (−2/−3) lies 1.03 eV above the valence-band top. A carrier in a wide orbital is counted from its band edge there, and moves with it from r²SCAN to HSE06. The energy of so spread a hole depends on the cell. At its one k-point, the perfect crystal's highest filled level lies 0.28 eV below the valence-band top.", "Whether a charge more positive than −2 is stable isn't known, since that turns on an energy that this method can't give.", "These numbers aren't settled, and are only for information. The charges that came out stable are 0 and −4. With the Fermi level at the valence-band top, the formation energy came out at 6.77 eV at a charge of −1 and 7.75 eV or less at −2. A bound isn't a run's energy, but that of the next charge with a weakly bound carrier added. Counted from the valence-band top, the runs put the level (0/−4) at 0.56 eV.", "With the Fermi level at the valence-band top, the formation energy is 7.76 eV at a charge of −3. By these runs that charge is never stable.", "O₂ is taken as no richer than at 1000 K and 1 bar, and all else is at 0 K. With the Fermi level less than 1.41 eV below the conduction-band bottom its energy is below zero, so it would form until it had pushed the Fermi level back.", "The remaining notes are on the crystal's structure and ground state.", "Another structure of this formula, one from the Materials Project in space group P4mm, lies 10 meV per atom below the crystal."]}, "run_times": {"this_property": ["Our DFT code, HSE06 single point with band energies (10 atoms, 75 k-points, bands at 5 k-points): 39 s on 16 vCPUs (AMD EPYC).", "Our DFT code, r²SCAN single point with band energies (10 atoms, 5×5×5 k-mesh, bands at 4 k-points): 8 s on 4 vCPUs (AMD EPYC).", "Our DFT code, r²SCAN DFPT Γ-point phonons, permittivity and Born charges with their ground state (10 atoms, 75 k-points, further k-points of its own for the field's response): 17 s on 16 vCPUs (AMD EPYC).", "Our DFT code, r²SCAN DFPT Γ-point phonons with their ground state (10 atoms, 7×7×7 k-mesh): 32 s on 16 vCPUs (AMD EPYC).", "pydefect, finite-size charge corrections, 54 runs: 2 to 7 s each on 4 vCPUs, summing to 2.6 min.", "Its runs, timed or not, include those on the perfect crystal, and any on an element, but not those behind its hull of competing phases."]}}